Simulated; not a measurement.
{"film": "organosilicate glass (SiCOH) with two methyl groups to three Si", "gas": "CH₄", "method": "Plane-wave PAW DFT in VASP 6.6.1, at Γ, in fixed periodic cells with one neutral molecule or atom of the gas. The learned potential PET-MAD-S 1.6, with D3, proposed the sites and paths, and chose the optimiser's steps. Any structure here was then relaxed on r²SCAN+rVV10's own forces, with a cutoff of 400 eV and VASP's standard PAW datasets for most non-metals. Those settings also gave the vibrations, and leave multiple bonds such as N₂'s about 1% too long. Energies are single points at those structures, with more accurate datasets and a cutoff of 600 eV, in r²SCAN+rVV10, rev-vdW-DF2, PBE0-D3(BJ) and r²SCAN. The last lacks long-range dispersion, and any of them may prefer another site or path than the first's. Spin is assumed to be absent. Energies have no zero-point or thermal term, unless they say so.", "cells": "The film is modelled by 5 periodic cells, with no surface, which were chosen from 12 for a low energy and a wide gap. Each was built from chosen groups, with no dangling bond, by Wooten, Winer and Weaire's bond switching on our own rough springs, at a chosen 1.45 g/cm³, so its chemistry is assumed, and a deposited film has more defects. The learned potential PET-MAD-S 1.6 then relaxed each, with or without a brief anneal, and kept whichever of 50 or more local disturbances lowered it, and r²SCAN+rVV10 relaxed it to zero stress. This case tried 5 of them, with their atoms relaxed again in VASP.", "check_against_measurements": "This case has no verdict of its own. r²SCAN+rVV10's medians, with zero-point energy, were compared with measurements by marks that were set beforehand. For He, Ne, H₂, O₂, Ar and N₂ in plain, melt-quenched amorphous SiO₂ they're 0.07 eV from silica glass's heats of solution on average, and five bind too strongly. That passes the mark of 0.1 eV, but is 64% of their mean size, so it shows little more than that they're small. SiO₂ of ordinary density that was built by bond switching does the same.", "known_errors": "These are in r²SCAN+rVV10, with percentages of the values' mean size. A case's cells scatter by 0.12 eV (33%) on average, as a standard deviation, so a median of five is itself rough. In cells of 22 films, nearly all of light elements, eight k-points, relaxing at the final settings, or single points in a second code (our DFT code) each moved the value by at most 0.006 eV (under 2%) on average, as did eight copies of the cell with one molecule, in the learned potential. A harder search from another seed found a site more than 0.05 eV lower in 1 of 30 cells, by 0.38 eV (57% of that one).", "film_alone": {"atoms_in_a_cell": {"Si": 27, "C": 18, "O": 45, "H": 54}, "density_g_per_cm3": 1.61, "median_gap_at_Γ_eV": {"r²SCAN+rVV10": 6.12, "rev-vdW-DF2": 5.34, "PBE0-D3(BJ)": 7.88, "r²SCAN": 6.26}}, "definitions": "A cell's energy of solution is that of moving one molecule or atom from the vacuum to the lowest site found in that cell, and is negative where it binds. The gas has to stay whole, with no new covalent bond, though it may bind to a metal's ion, and H₂O, NH₃, HF and H₂ to any cation. The potential relaxed it from dozens of starts in each cell, and r²SCAN+rVV10 from the lowest few of those. A real film also has rare sites that cells so small lack, which could hold the first of a gas more tightly. The gas's vibrations are harmonic, with the film held. One whose force constant is negative or under 0.05 eV/Å² is listed as soft, and is raised to that wherever it's used. The film's strain energy is that of its atoms as they stand, with the gas taken away, minus the relaxed film's. Two of the film's atoms count as bonded up to 0.33 Å beyond their covalent radii's sum, but not a metal to a metal, Si or Ge, nor two cations that only share an edge. A bond is listed as broken or made only if their distance also changes by more than 0.5 Å.", "cells_with_a_value": 5, "free_gas_in_r²SCAN+rVV10": {"bonds_Å": [1.09, 1.09, 1.09, 1.09], "wavenumbers_per_cm": [1320, 1320, 1320, 1560, 1560, 3020, 3140, 3140, 3150]}, "median_energy_of_solution_eV": {"r²SCAN+rVV10": -0.26, "rev-vdW-DF2": -0.24, "PBE0-D3(BJ)": -0.25, "r²SCAN": -0.02}, "methods_with_dispersion_agree": {"on_the_sign": true, "spread_eV": 0.02, "as_a_percent_of_r²SCAN+rVV10's": 8}, "r²SCAN+rVV10's_median_with_the_gas's_zero-point_energy_eV": -0.22, "by_cell": {"cell 1": {"energy_above_the_free_gas_eV": {"r²SCAN+rVV10": -0.22, "rev-vdW-DF2": -0.17, "PBE0-D3(BJ)": -0.21, "r²SCAN": 0.01}, "r²SCAN+rVV10": {"zero-point_energy_above_the_free_gas's_eV": 0.06, "gas's_wavenumbers_per_cm": [80, 130, 130, 180, 220, 250, 1310, 1320, 1320, 1540, 1550, 3010, 3130, 3140, 3150], "gas's_bonds_Å": [1.089, 1.091, 1.092, 1.092], "nearest_contacts_Å": "H···H 2.34, H···H 2.40, H···O 2.45, H···H 2.48, H···H 2.48, H···H 2.49", "gas's_Bader_charge": 0.0, "from_its_centre_to_the_untouched_film's_nearest_atom_Å": 2.58, "film's_largest_move_Å": "H 0.26", "film's_strain_energy_eV": 0.02, "film's_bonds_changed": "none", "gas's_atoms_from_its_centre_Å": "C 0.00 0.00 0.00; H -0.16 -1.04 0.31; H 1.02 0.31 0.23; H -0.71 0.65 0.52; H -0.16 0.09 -1.08", "film's_atoms_within_4_Å_of_that_centre": "H -2.45 -0.61 -0.96; H 1.51 -1.67 -1.61; H 2.04 -1.83 1.14; H 1.04 0.89 2.65; H -2.34 0.18 2.13; H -2.32 -2.24 -0.29; H -0.45 2.57 -1.94; O 0.66 3.22 0.45; C -3.00 -1.39 -0.43; H -3.27 -0.99 0.55; O 3.43 0.43 -0.21; C 2.56 -1.64 -1.91; H -2.17 2.46 -1.52; O 2.40 1.15 -2.56; C -1.30 3.13 -1.54; C 1.09 1.93 3.01; H 0.48 -0.76 -3.63; Si 3.30 0.03 -1.78; H 1.14 -2.70 2.40; O -1.80 3.07 1.30; Si -0.85 3.72 0.15; C 2.13 -2.56 1.96; Si 1.68 3.09 1.71"}}, "cell 2": {"energy_above_the_free_gas_eV": {"r²SCAN+rVV10": -0.28, "rev-vdW-DF2": -0.25, "PBE0-D3(BJ)": -0.27, "r²SCAN": -0.04}, "r²SCAN+rVV10": {"zero-point_energy_above_the_free_gas's_eV": 0.04, "gas's_wavenumbers_per_cm": ["soft", "soft", 130, 140, 150, 170, 1300, 1300, 1310, 1530, 1540, 3020, 3130, 3140, 3150], "gas's_bonds_Å": [1.09, 1.091, 1.091, 1.092], "nearest_contacts_Å": "H···H 2.53, H···H 2.54, H···O 2.63, H···H 2.65, H···O 2.78, H···O 2.83", "gas's_Bader_charge": 0.0, "from_its_centre_to_the_untouched_film's_nearest_atom_Å": 3.05, "film's_largest_move_Å": "H 0.30", "film's_strain_energy_eV": 0.01, "film's_bonds_changed": "none", "gas's_atoms_from_its_centre_Å": "C 0.00 0.00 0.00; H -0.60 -0.68 0.61; H 0.70 0.54 0.64; H -0.66 0.70 -0.51; H 0.56 -0.57 -0.74", "film's_atoms_within_4_Å_of_that_centre": "H -2.18 -1.78 -1.45; H -0.64 -2.42 -2.02; O 2.95 -1.18 0.96; O -0.10 0.08 3.32; H 0.83 3.02 1.14; O -0.72 0.32 -3.26; O -2.81 1.85 0.48; O 1.62 1.40 -2.72; O 1.13 -2.10 2.66; C -1.66 -2.17 -2.33; O 1.51 -3.31 0.34; Si 2.22 -2.49 1.55; O 3.45 0.13 -1.29; H 1.56 -1.72 -2.91; O -1.34 2.26 2.67; Si 0.21 1.62 -3.47"}}, "cell 3": {"energy_above_the_free_gas_eV": {"r²SCAN+rVV10": -0.26, "rev-vdW-DF2": -0.18, "PBE0-D3(BJ)": -0.25, "r²SCAN": -0.02}, "r²SCAN+rVV10": {"zero-point_energy_above_the_free_gas's_eV": 0.05, "gas's_wavenumbers_per_cm": [80, 100, 140, 150, 170, 240, 1310, 1320, 1320, 1550, 1550, 3010, 3120, 3130, 3140], "gas's_bonds_Å": [1.091, 1.092, 1.092, 1.092], "nearest_contacts_Å": "H···H 2.46, H···H 2.51, H···H 2.55, H···O 2.61, H···O 2.74, H···H 2.74", "gas's_Bader_charge": 0.01, "from_its_centre_to_the_untouched_film's_nearest_atom_Å": 1.04, "film's_largest_move_Å": "H 2.15", "film's_strain_energy_eV": 0.06, "part_of_that_which_stays_once_the_film_is_relaxed_without_the_gas_eV": 0.04, "film's_bonds_changed": "none", "gas's_atoms_from_its_centre_Å": "C 0.00 0.00 0.00; H 0.41 1.01 -0.10; H -0.97 -0.06 -0.50; H -0.13 -0.25 1.06; H 0.68 -0.71 -0.47", "film's_atoms_within_4_Å_of_that_centre": "H -1.10 -2.44 0.51; H -1.90 2.02 0.66; H 2.94 -0.17 0.50; H -0.49 -3.13 -1.00; O 0.27 0.83 -3.25; H 2.23 -1.13 2.39; C -0.95 -3.38 -0.04; O 2.33 2.51 -1.02; O -2.86 -1.19 2.00; O -0.11 3.40 -1.48; O 2.73 0.32 -2.50; O -1.99 1.89 -2.51; C -2.39 2.85 0.16; O -0.69 -1.65 3.34; C 3.82 0.33 0.10; Si 3.39 1.32 -1.38; Si -1.71 3.16 -1.52; O -2.52 -1.55 -2.55; O -3.84 -0.83 -0.41"}}, "cell 4": {"energy_above_the_free_gas_eV": {"r²SCAN+rVV10": -0.24, "rev-vdW-DF2": -0.24, "PBE0-D3(BJ)": -0.28, "r²SCAN": -0.09}, "r²SCAN+rVV10": {"zero-point_energy_above_the_free_gas's_eV": 0.03, "gas's_wavenumbers_per_cm": ["soft", "soft", "soft", "soft", 130, 140, 1310, 1310, 1320, 1540, 1540, 3000, 3120, 3120, 3130], "gas's_bonds_Å": [1.092, 1.092, 1.092, 1.092], "nearest_contacts_Å": "H···H 2.64, H···H 2.68, H···H 2.81, H···H 2.85, H···H 2.85, H···H 2.89", "gas's_Bader_charge": 0.01, "from_its_centre_to_the_untouched_film's_nearest_atom_Å": 2.85, "film's_largest_move_Å": "H 1.49", "film's_strain_energy_eV": 0.01, "film's_bonds_changed": "none", "gas's_atoms_from_its_centre_Å": "C 0.00 0.00 0.00; H 0.35 0.84 -0.61; H -0.19 0.34 1.02; H 0.76 -0.78 0.02; H -0.92 -0.40 -0.44", "film's_atoms_within_4_Å_of_that_centre": "H -1.18 -2.24 1.44; H 2.99 0.72 0.89; H 0.18 -0.23 -3.30; H 2.16 -1.78 -2.03; H -3.10 1.63 -0.56; H 2.91 0.86 -1.85; H -1.55 0.15 -3.20; H -3.25 0.04 1.68; O 0.92 -1.03 3.40; C -1.01 -2.85 2.34; H 0.30 1.95 3.31; H 2.73 2.37 1.48; C -0.67 0.18 -3.85; H 0.88 -2.93 -2.49; O 1.80 -2.99 1.87"}}, "cell 5": {"energy_above_the_free_gas_eV": {"r²SCAN+rVV10": -0.26, "rev-vdW-DF2": -0.24, "PBE0-D3(BJ)": -0.25, "r²SCAN": -0.02}, "r²SCAN+rVV10": {"zero-point_energy_above_the_free_gas's_eV": 0.05, "gas's_wavenumbers_per_cm": ["soft", 100, 120, 140, 150, 200, 1300, 1310, 1320, 1540, 1540, 3020, 3140, 3150, 3160], "gas's_bonds_Å": [1.09, 1.09, 1.091, 1.092], "nearest_contacts_Å": "H···H 2.36, H···H 2.43, H···H 2.45, H···H 2.48, H···H 2.56, H···O 2.62", "gas's_Bader_charge": 0.0, "from_its_centre_to_the_untouched_film's_nearest_atom_Å": 2.68, "film's_largest_move_Å": "H 0.21", "film's_strain_energy_eV": 0.02, "film's_bonds_changed": "none", "gas's_atoms_from_its_centre_Å": "C 0.00 0.00 0.00; H -0.42 -1.00 0.13; H 1.06 -0.01 0.24; H -0.52 0.68 0.68; H -0.13 0.33 -1.03", "film's_atoms_within_4_Å_of_that_centre": "H 1.40 -2.26 -1.00; H -2.16 1.69 -0.84; H -1.39 -1.40 -2.18; H 1.30 2.80 0.88; H 0.13 2.95 -1.37; H -0.42 3.23 0.82; O -1.64 -1.86 2.27; H -0.07 1.90 -2.79; O -3.09 0.13 1.47; O 2.80 1.58 -1.26; O 2.74 -1.42 1.76; O 0.67 -3.00 1.93; C 2.06 -3.00 -0.55; C 0.47 2.77 -2.39; H 1.24 -0.95 -3.37; C 0.55 3.52 1.23; Si 2.14 -2.84 1.28; C -3.07 2.18 -0.50; H -3.00 -0.67 -2.24; O 1.93 0.64 3.25; C -2.33 -1.37 -2.74; O 3.49 1.06 1.23; H 2.80 -0.92 -2.52"}}}, "run_times": ["r²SCAN+rVV10 relaxation and vibrations of the free gas, in VASP (5 atoms): 632 s on 16 vCPUs (Intel Xeon).", "single points in r²SCAN+rVV10, then rev-vdW-DF2, then r²SCAN, then PBE0-D3(BJ), in VASP, 16 runs (5 to 149 atoms): 166 to 2,418 s each on 16 vCPUs (AMD EPYC, Intel Xeon).", "r²SCAN+rVV10 relaxation of the film alone, in VASP, 12 runs (144 atoms): 234 to 1,239 s each on 16 vCPUs (AMD EPYC, Intel Xeon).", "the search for sites and paths with the learned potential PET-MAD-S 1.6, 5 runs (149 atoms): 4,999 to 10,520 s each on 16 vCPUs (AMD EPYC).", "r²SCAN+rVV10 relaxation of the gas at a site, in VASP, 20 runs (149 atoms): 155 to 710 s each on 16 vCPUs (AMD EPYC, Intel Xeon).", "r²SCAN+rVV10 search for the saddle at a top, in VASP, 49 runs (149 atoms): 348 to 4,318 s each on 16 vCPUs (AMD EPYC, Intel Xeon).", "r²SCAN+rVV10 relaxations from both sides of the highest top, in VASP, 5 runs (149 atoms): 969 to 2,517 s each on 16 vCPUs (AMD EPYC, Intel Xeon).", "single points in r²SCAN+rVV10, in VASP, 10 runs (144 atoms): 298 to 562 s each on 16 vCPUs (AMD EPYC, Intel Xeon).", "r²SCAN+rVV10 vibrations of the gas in the held film, in VASP, 10 runs (149 atoms): 1,247 to 2,122 s each on 16 vCPUs (AMD EPYC, Intel Xeon)."]}